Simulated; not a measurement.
{"formula": "RbNa2BO3", "space_group": "Pmmn", "property": "point defect", "of": {"defect": "Rb vacancy"}, "method": {"name": "HSE06 supercell at one k-point, with the atoms held where r²SCAN left them after a search in PBEsol, and corrected for its size", "program": "VASP 6.6.1, with our DFT code for the band gap and the permittivities, and pydefect 0.10.1 for the correction", "known_error": "This sort of defect wasn't checked systematically, but donors' levels deeper than 0.1 eV were 0.3 eV from measured ones on average, and anion vacancies' 0.5 eV; it binds localised holes less deeply than our study in r²SCAN, by up to 2 eV in the widest gaps."}, "notes": ["Charges from +1 to −1 were calculated, in a supercell of 56 atoms whose images lie 10.0 Å apart. There, at one mean-value k-point, away from Γ, VASP relaxed five defect structures with PBEsol, and then, with r²SCAN, the best at each charge that the defect held. A relaxation stops, often at its first step in the second functional, once it is predicted to gain under 4 meV more in the first or 8 meV in the second, and that gain is counted. One that runs out of steps may have up to 50 meV left. The size correction (after Kumagai and Oba) uses a static permittivity of 6.0 to 7.1 by axis.", "The remaining notes are on the crystal's structure and ground state.", "The gap in r²SCAN is typically 20 to 30% too narrow, by our tests."], "caution": "Some of these results are doubtful; see the notes after them.", "structure": {"origin_choice": 2, "cell": {"a": 5.668, "b": 6.084, "c": 5.526}, "sites": [["Rb", "2a", 0.25, 0.25, 0.1104], ["Na", "4e", 0.25, 0.5187, 0.6343], ["B", "2b", 0.25, 0.75, 0.2133], ["O", "2b", 0.25, 0.75, 0.9639], ["O", "4f", 0.5398, 0.25, 0.655]], "relaxed_in": "r²SCAN", "starting_structure": "a measured one from the Crystallography Open Database"}, "values": {"host_band_gap_eV": 4.85, "stable_charges": [0, -1], "further_charges_may_be_stable": true, "transition_levels": [{"charges": "0/-1", "above_valence_band_eV": null, "below_conduction_band_eV": null}]}, "ground_state": {"method": "r²SCAN", "program": "our DFT code", "energy_above_hull_meV_per_atom": 0, "magnetic_order": "none"}, "notes_on_the_results": {"notes": ["VASP then ran HSE06 on two of the defect's structures and on the perfect cell, with the atoms held. Those are the states that were stable in r²SCAN or might become so, and the hybrid hasn't tested any other charge. The valence-band top is the perfect cell's highest level, moved by r²SCAN's step from its k-point to the true top, and the gap of 4.9 eV is HSE06's by our DFT code.", "As the Fermi level rises through the gap, the defect's charge goes from 0 to −1. (0/−1) isn't settled: at a charge of 0, the study in r²SCAN, with self-interaction taken out, traps its hole, and the hybrid binds it less than that study does, and by under 0.6 eV if at all, on a structure from that study. It isn't known whether the defect can turn positive.", "Counting from the valence-band top, the study from r²SCAN's energies, in the same gap, has (0/−1) at 1.42 eV. That study's energy at a charge of 0 isn't plain r²SCAN's, whose self-interaction tends to spread a carrier. The trapped hole's energy is taken from its orbital, as calculated in the same structure without that carrier.", "At a charge of −1, its 8 nearest O (at first 2.86 to 3.43 Å away) move about 0.05 Å outwards, its 4 nearest B (at first 3.09 to 3.35 Å away) move about 0.05 Å outwards, and its 8 nearest Na (at first 3.10 to 3.46 Å away) move about 0.15 Å inwards.", "With self-interaction taken out, the study in r²SCAN traps a hole 1.42 eV from the valence-band top, at a charge of 0. Methods can differ by half an eV or more on such a carrier, even on one structure.", "These further numbers aren't settled. A state at a charge of 0 isn't counted, since a carrier is bound less than in r²SCAN with its self-interaction taken out. If it is counted, then by HSE06's own states, at 0 and −1, (0/−1) lies 0.38 eV above the valence-band top. The energy of so spread a hole depends on the cell. At its one k-point, the perfect crystal's highest filled level lies 0.11 eV below the valence-band top, and the hole gains up to 0.17 eV by exchange with itself.", "No starting structure put a second hole into the first one's distortion, so a state with two may lie lower than any here, which would deepen its level or add one.", "HSE06 often makes so wide a gap too narrow, by a few tenths of an eV or, in the widest, by over 2 eV, so levels may lie further from one edge or both than is given, and one just inside the true gap may be missed."]}, "run_times": {"this_property": ["Our DFT code, r²SCAN single point (14 atoms, 54 k-points): 8 s on 4 vCPUs (AMD EPYC).", "Our DFT code, HSE06 single point (14 atoms, 36 k-points): 22 s on 16 vCPUs (AMD EPYC).", "Our DFT code, r²SCAN single point with band energies (14 atoms, 108 k-points, bands at 4 k-points): 9 s on 4 vCPUs (AMD EPYC).", "Our DFT code, r²SCAN DFPT Γ-point phonons, permittivity and Born charges with their ground state (14 atoms, 54 k-points, further k-points of its own for the field's response): 25 s on 16 vCPUs (AMD EPYC).", "pydefect, finite-size charge corrections, 15 runs: 1 to 4 s each on 4 vCPUs (AMD EPYC), summing to 40 s.", "Its runs, timed or not, include those on the perfect crystal, and the semilocal search for the defect's structures."]}}